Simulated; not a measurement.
{"formula": "CaMn7O12", "space_group": "Im-3", "property": "relaxed structure and formation energy", "method": {"name": "r²SCAN+U (U = 1.7 eV on Mn)", "program": "dft", "known_error": "On oxides and halides with a U in our tests, it missed measured formation enthalpies by 0.03 eV per atom and volumes by 1% on average. Its competing phases and elements may have used any of our builds. Put on one zero, their energies agreed within 0.13 meV per atom in nine of ten, but about one magnetic run in fifty ended in another state."}, "notes": ["A learned potential took the relaxation's first steps, and DFT finished it. No distortion of lower symmetry was looked for, except any that an order of spins or orbitals brings, so the crystal may be unstable against one.", "The hull is built from a list of measured and predicted phases of these elements, in the same method. Most of those were relaxed by a learned potential and then loosely by DFT, which in a few left the potential's cell as it was.", "The energies of the metals with a U, and of O₂, F₂ and Cl₂, each have a shift that is fitted to measured formation enthalpies.", "The states at the Fermi level are averaged over about 0.1 eV.", "A label such as Mn1 counts that element's sites, in the structure's order.", "The formation energy is relative to fcc Ca, Mn's fitted energy and O₂'s fitted energy.", "r²SCAN+U can choose the wrong magnetic order, or give one to a crystal that really has none."], "caution": "Some of these results are doubtful; see the notes after them.", "values": {"formation_energy_eV_per_atom": -2.162, "energy_above_hull_meV_per_atom": 0, "band_gap_eV": 0.0, "states_at_fermi_level_per_eV_per_atom": 0.12, "unenhanced_sommerfeld_coefficient_mJ_per_K2_per_mol_of_atoms": 0.29, "density_g_per_cm3": 5.08, "volume_Å3_per_atom": 10.08, "magnetic_order": "ferromagnetic", "kind_of_order_is_decided_in_this_method": false, "net_moment_μB_per_formula_unit": 27.0, "dimensions_of_bonding": 3, "is_polar": false, "nearest_neighbours_Å": {"Mn–O": 1.93, "Ca–O": 2.64}, "neighbours": {"Ca": "12 O at 2.64 Å [CaO₁₂ icosahedron]", "Mn1": "8 O (4 at 1.93 and 4 at 2.76 Å) [MnO₄ square, angles 86 to 94°; 4 more O at 3.30 Å]", "Mn2": "6 O at 1.97 Å [MnO₆ octahedron]", "O": "4 Mn (1 at 1.93, 2 at 1.97 and 1 at 2.76 Å) and 1 Ca at 2.64 Å"}, "shortest_distances_of_other_pairs_Å": {"Ca–Mn": 3.2, "Mn–Mn": 3.2}, "lowest_mixture_of_other_formulas": [{"formula": "Mn2O3", "space_group": "Pbca", "share_of_atoms": 0.667, "formation_energy_eV_per_atom": -2.018, "structure_is_from": "the Materials Project"}, {"formula": "Ca2Mn3O8", "space_group": "C2/m", "share_of_atoms": 0.217, "formation_energy_eV_per_atom": -2.432, "structure_is_from": "the Materials Project"}, {"formula": "CaMn2O4", "space_group": "Pbcm", "share_of_atoms": 0.117, "formation_energy_eV_per_atom": -2.469}], "energy_above_that_mixture_meV_per_atom": -2}, "measured": ["Measured at 293 K, in space group R-3: a = 10.458 Å and c = 6.342 Å (Sławiński et al., Acta Crystallographica B, 2009; COD 2104445). The relaxed volume is 0.7% larger. The relaxed crystal is more symmetric than the measured one: its cell's shape differs by strains of up to 0.7%, and its atoms are displaced by up to 0.09 Å.", "The measured magnetic order is antiferromagnetic, with two coexisting incommensurate modulations, at 5 K, by neutron diffraction, on a powder, for the crystal whose published structure has space group R-3 (Johnson et al., arXiv:1110.4585, 2011).", "The measured Néel temperature is 90 K, from the magnetic susceptibility, on a single crystal, for the crystal whose published structure has space group R-3 (Johnson et al., arXiv:1110.4585, 2011).", "A real order can be non-collinear, or repeat over a longer distance than any of the few arrangements that are calculated.", "Measured on CaMn7O12 (R-3): volume 10.01 Å³/atom (250 K, diffraction)."], "structure": {"cell": {"a": 7.388}, "sites": [["Ca", "2a", 0, 0, 0], ["Mn", "6b", 0, 0.5, 0.5], ["Mn", "8c", 0.25, 0.25, 0.25], ["O", "24g", 0, 0.1783, 0.309]], "relaxed_in": "r²SCAN+U (U = 1.7 eV on Mn)", "before_relaxation": {"source": "a calculated one from the Materials Project", "space_group": "Im-3", "cell": {"a": 7.361}, "sites": [["Ca", "2a", 0, 0, 0], ["Mn", "6b", 0, 0.5, 0.5], ["Mn", "8c", 0.25, 0.25, 0.25], ["O", "24g", 0, 0.1788, 0.3089]]}}, "notes_on_the_results": {"notes": ["Through its 12 O, Ca shares faces with 8 Mn, edges with 6 Mn, and corners with 12 Mn. Through its 8 O, Mn1 shares edges with 2 Ca and 12 Mn, and corners with 4 Ca. Through its 6 O, Mn2 shares faces with 2 Ca, edges with 6 Mn, and corners with 6 Mn (Mn–O–Mn 139°).", "No other structure of this formula was found to lie lower.", "The relaxed crystal is itself among the listed phases, one from the Materials Project, and the Materials Project or the COD lists a sample in its space group.", "The Mn ions lie on a symmetry axis and, by a rough count from the net moment, may have their d level partly filled, and no run started from a Jahn–Teller distortion that alternates from ion to ion. So r²SCAN+U could have missed a gap that needs such a distortion, or an order of the orbitals or charges.", "Occupations of the d shells' natural orbitals, out of 1 for each spin, with U = 1.7 eV on Mn: Mn1, majority 0.99 × 3, 0.98, 0.55 and minority 0.25, 0.09, 0.08, 0.05 × 2; Mn2, majority 1.00, 0.99 × 2, 0.70 × 2 and minority 0.21 × 2, 0.09, 0.07 × 2.", "The electrons with a U may settle in several states, and this is the lowest that a search found in this cell.", "Its Fermi level lies about 1.0 eV above a gap of about 0.5 eV, with 3 electrons between them for every 20 atoms.", "The crystal comes out as a metal with its U, which suits insulators: a U favours moments, and an order of charges or orbitals that would open a gap can be missed."]}, "run_times": {"relaxation_and_ground_state": ["The learned potential PET-OMat, first guess at the structure, which DFT may not use (20 atoms): 9 s on 4 vCPUs (Intel Xeon).", "r²SCAN+U single point, 14 runs (20 atoms, spin-polarised): from 8 s (3×3×3 k-mesh, light settings) to 25 s (4×4×4 k-mesh) on 4 vCPUs (AMD EPYC), summing to 3.5 min.", "r²SCAN+U single point, 6 runs (spin-polarised): from 13 s (20 atoms, 6×6×6 k-mesh, light settings) to 35 s (40 atoms, 108 k-points, light settings) on 16 vCPUs (AMD EPYC), summing to 2.2 min.", "r²SCAN+U search for the lowest filling of the orbitals, 2 runs (20 atoms, 3×3×3 k-mesh, spin-polarised, light settings): 9 to 91 s each on 4 vCPUs (AMD EPYC).", "r²SCAN+U relaxation, 4 runs (20 atoms, spin-polarised): from 11 s (6×6×6 k-mesh, 5 steps) to 85 s (6×6×6 k-mesh, 16 steps) on 16 vCPUs (AMD EPYC), summing to 2.8 min.", "r²SCAN+U single point, 3 runs (spin-polarised, light settings): from 21 s to 55 s (both of those: 40 atoms, 108 k-points) on 16 vCPUs (AMD EPYC), summing to 97 s.", "r²SCAN+U single point with band energies, 2 runs (20 atoms, 8×8×8 k-mesh, spin-polarised): 14 s (bands at 14 k-points) and 21 s (bands at 90 k-points) on 16 vCPUs (AMD EPYC).", "Together these used 2.3 vCPU-hours."]}}